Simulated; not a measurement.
{"material": "amorphous TiO₂ on monolayer WS₂", "family": "amorphous insulators on monolayer channels", "design": {"channel": "WS2", "host": "Ti", "guest": null, "share": 0.1, "nitrogen": 0}, "what": "one periodic stack of amorphous TiO₂ and monolayer WS₂, with two interfaces", "formula": "Ti38W12H8O80S24", "method": "A stack is periodic, with one perfect trigonal prismatic sheet of 12 formula units between the two faces of a film of the insulator. The film was melted and quenched alone by the learned potential PET-MAD, with every mass set to 25 u, and four hydrogens on each face, which extra anions balance (two H₂O in an oxide). Restraints kept it within 21 Å, the anions apart, and each hydrogen on an anion near its face. That potential, with D3's dispersion, laid the sheet on the film and set the stack's height. Then r²SCAN+rVV10 relaxed its atoms for up to about eight steps at Γ, and r²SCAN at one other k-point lined up the sheet and the film's middle by the potentials at their atoms. The insulator's edges are medians over 6 cells of the glass alone, which PET-MAD quenched and r²SCAN relaxed. They are from PBE0 with 1/ε∞ of exact exchange, in one snapshot of PET-MAD's zero-point and 300 K vibrations. The sheet is cut from the 2H crystal, as r²SCAN+rVV10 relaxes that. Its edges are the free sheet's in HSE06, each moved as spin–orbit coupling moves r²SCAN's. The code is our DFT code, but for the crystal, the spin–orbit shifts and the glass's ε∞, which are VASP's.", "check_against_measurements": {"summary": "This method failed its check, against 20 barriers for holes by photoemission on MoS₂ and WS₂ of one or more layers. A change of insulator was 1.31 eV off (root mean square), where 0.5 was allowed and predicting no change gives 1.28. The values were 1.0 eV off, and the worst, one each of TiO₂ and ZnO, 2.5 eV. Three changes of channel on silica were 0.95 eV off, against 0.57. Six conduction edges by internal photoemission were from 0.4 eV too low to 1.4 eV too high. These figures are from before hydrogen was tethered to the anions in the melt. The channel's gap, which the barrier for electrons subtracts, is unchecked, as are the density, the permittivity and the bonds.", "properties": {}}, "caveats": ["The barriers rest on the dipoles of the film's faces, which the potential and the assumed amount of hydrogen set, and the standard errors leave that out. The potential feels no long-range field, and nothing keeps a film unpolarised. So a stack's barriers are for the film's middle, between faces whose own can differ by 2 eV. An insulator that is grown on a sheet may meet it quite differently, and its screening of the sheet's gap isn't included.", "A stack has a gap if r²SCAN gives it over 0.3 eV at its one k-point. The others are averaged in, and the mean is unsound if they are the majority.", "By our own rule, a cell is partly crystallised if its cations' strongest Bragg peak is over half a perfect crystal's. Glassy ones have 0.15 to 0.4 of it, and some lie between.", "The hybrid's gaps of these glasses can miss those of real films by about 2 eV either way. Silica's is 9.9 eV against a measured 8.9 (Afanas'ev and Stesmans, 2000).", "The quick quench leaves defects in some films, such as molecules of water, or silicon with under four anions."], "this_stack": {"electron_barrier_ev": -0.017, "hole_barrier_ev": 2.588, "r2scan_gap_at_one_k_point_ev": 1.421}, "mean_of_all_stacks": {"electron_barrier_ev": -0.002, "hole_barrier_ev": 2.573, "percent_with_a_gap": 100.0}, "partly_crystallised": false, "strongest_bragg_peak_of_the_cations": 0.287, "closest_pair_across_without_hydrogen": {"atoms": "S–O", "angstrom": 3.05}, "hydrogens_on_no_anion": 0, "oxygens_with_two_or_more_hydrogens": 0, "quench_ps": 14.4, "structure_from_learned_potential": {"lattice_angstrom": [[10.97, 0.0, 0.0], [-5.485, 9.5, 0.0], [0.0, 0.0, 24.626]], "sites_fractional": [["W", 0.176, 0.6614, 0.0625], ["S", 0.8433, 0.3284, 0.9983], ["S", 0.8435, 0.3284, 0.1255], ["W", 0.3439, 0.9952, 0.0625], ["S", 0.0103, 0.6627, 0.999], ["S", 0.0094, 0.6616, 0.126], ["W", 0.177, 0.1622, 0.0621], ["S", 0.8452, 0.8284, 0.9995], ["S", 0.8416, 0.8274, 0.1251], ["W", 0.3432, 0.4951, 0.0621], ["S", 0.01, 0.161, 0.9986], ["S", 0.0098, 0.1619, 0.1252], ["W", 0.5099, 0.8283, 0.0623], ["S", 0.1769, 0.4957, 0.9986], ["S", 0.1764, 0.4946, 0.1256], ["W", 0.5103, 0.3286, 0.062], ["S", 0.1765, 0.9946, 0.9993], ["S", 0.1773, 0.9959, 0.1256], ["W", 0.6764, 0.6613, 0.0617], ["S", 0.3434, 0.3284, 0.9987], ["S", 0.3434, 0.3287, 0.1254], ["W", 0.8434, 0.9948, 0.0621], ["S", 0.5104, 0.6625, 0.9986], ["S", 0.5104, 0.6621, 0.1254], ["W", 0.6769, 0.1621, 0.062], ["S", 0.3433, 0.8278, 0.9995], ["S", 0.3434, 0.8288, 0.1259], ["W", 0.8435, 0.4948, 0.0621], ["S", 0.5095, 0.1612, 0.9987], ["S", 0.5102, 0.1623, 0.1255], ["W", 0.0101, 0.8279, 0.0628], ["S", 0.6772, 0.4954, 0.9984], ["S", 0.6768, 0.4959, 0.1254], ["W", 0.0098, 0.3286, 0.0618], ["S", 0.6766, 0.9944, 0.9987], ["S", 0.677, 0.9954, 0.1254], ["O", 0.7714, 0.1819, 0.3868], ["Ti", 0.3078, 0.1918, 0.7623], ["O", 0.9247, 0.9371, 0.7864], ["O", 0.4501, 0.6211, 0.5135], ["Ti", 0.4995, 0.5142, 0.3715], ["O", 0.6946, 0.2326, 0.704], ["O", 0.3485, 0.562, 0.394], ["O", 0.9317, 0.124, 0.4829], ["O", 0.5167, 0.9301, 0.3263], ["Ti", 0.5878, 0.7187, 0.6973], ["O", 0.7559, 0.4123, 0.4376], ["O", 0.5774, 0.7789, 0.6301], ["Ti", 0.5066, 0.915, 0.747], ["O", 0.9402, 0.6525, 0.4928], ["O", 0.7783, 0.941, 0.4187], ["Ti", 0.9809, 0.587, 0.6699], ["O", 0.4378, 0.2525, 0.5254], ["O", 0.4797, 0.8466, 0.4364], ["Ti", 0.532, 0.1487, 0.6553], ["O", 0.1299, 0.6178, 0.5945], ["O", 0.5162, 0.4845, 0.2998], ["O", 0.276, 0.0382, 0.4785], ["O", 0.2414, 0.5114, 0.7826], ["O", 0.1663, 0.1382, 0.5772], ["Ti", 0.8107, 0.9119, 0.5007], ["O", 0.2612, 0.6859, 0.3322], ["Ti", 0.8547, 0.2271, 0.6824], ["O", 0.7593, 0.8348, 0.8883], ["Ti", 0.3635, 0.2293, 0.4415], ["O", 0.4114, 0.8476, 0.5757], ["O", 0.4689, 0.2278, 0.7118], ["O", 0.9097, 0.4025, 0.6419], ["O", 0.2284, 0.0102, 0.7772], ["O", 0.8305, 0.6485, 0.8246], ["O", 0.6172, 0.1644, 0.4935], ["O", 0.9981, 0.9219, 0.4926], ["O", 0.5762, 0.3259, 0.6202], ["O", 0.5322, 0.5298, 0.7039], ["O", 0.1596, 0.8028, 0.4134], ["O", 0.4036, 0.7098, 0.7195], ["O", 0.8262, 0.3928, 0.546], ["Ti", 0.1177, 0.7155, 0.3484], ["O", 0.805, 0.8137, 0.3027], ["Ti", 0.1075, 0.9411, 0.4374], ["O", 0.0047, 0.338, 0.8365], ["O", 0.9676, 0.8562, 0.3792], ["Ti", 0.0903, 0.2972, 0.496], ["O", 0.4063, 0.4349, 0.5987], ["Ti", 0.9448, 0.7644, 0.5561], ["O", 0.2464, 0.71, 0.492], ["O", 0.6499, 0.4992, 0.5321], ["Ti", 0.1698, 0.2154, 0.3415], ["O", 0.4799, 0.1892, 0.4034], ["O", 0.5808, 0.7225, 0.3582], ["O", 0.8293, 0.8377, 0.5651], ["O", 0.0389, 0.5427, 0.388], ["Ti", 0.2507, 0.8161, 0.6122], ["Ti", 0.4383, 0.7764, 0.5059], ["O", 0.0573, 0.3047, 0.5727], ["O", 0.1762, 0.2441, 0.7836], ["O", 0.0796, 0.3113, 0.4105], ["Ti", 0.4503, 0.7768, 0.3692], ["O", 0.9776, 0.959, 0.228], ["O", 0.5146, 0.4427, 0.4473], ["Ti", 0.1732, 0.4771, 0.3663], ["Ti", 0.8962, 0.1294, 0.4018], ["O", 0.281, 0.2624, 0.6844], ["Ti", 0.9998, 0.4382, 0.5732], ["O", 0.0649, 0.8798, 0.8709], ["Ti", 0.8596, 0.9634, 0.7242], ["O", 0.0679, 0.7903, 0.2933], ["Ti", 0.2767, 0.0782, 0.5551], ["O", 0.1767, 0.7466, 0.6833], ["O", 0.9155, 0.6591, 0.6142], ["O", 0.0645, 0.3131, 0.6826], ["O", 0.1866, 0.0933, 0.2984], ["O", 0.4562, 0.2658, 0.8079], ["O", 0.1443, 0.8662, 0.5669], ["O", 0.3335, 0.9354, 0.8844], ["O", 0.1689, 0.1171, 0.4106], ["O", 0.2688, 0.3308, 0.4908], ["Ti", 0.7723, 0.7835, 0.3831], ["O", 0.0545, 0.4503, 0.4938], ["Ti", 0.2056, 0.8787, 0.8297], ["O", 0.7672, 0.3781, 0.802], ["Ti", 0.0775, 0.6204, 0.4629], ["Ti", 0.6407, 0.291, 0.5495], ["O", 0.4991, 0.9651, 0.6753], ["O", 0.5668, 0.0738, 0.7895], ["O", 0.3496, 0.3262, 0.3739], ["Ti", 0.0685, 0.3183, 0.7705], ["O", 0.7462, 0.7359, 0.464], ["Ti", 0.6544, 0.2255, 0.4262], ["O", 0.6289, 0.1391, 0.5945], ["Ti", 0.6165, 0.947, 0.6042], ["Ti", 0.7184, 0.5472, 0.4621], ["O", 0.8845, 0.1626, 0.748], ["Ti", 0.6012, 0.2469, 0.7744], ["Ti", 0.0137, 0.9269, 0.2974], ["O", 0.0156, 0.0474, 0.6768], ["O", 0.9705, 0.0921, 0.3406], ["O", 0.3374, 0.8336, 0.7861], ["O", 0.171, 0.3759, 0.3102], ["Ti", 0.4641, 0.3824, 0.6594], ["Ti", 0.1211, 0.2067, 0.643], ["O", 0.7777, 0.7909, 0.694], ["O", 0.0332, 0.5062, 0.736], ["O", 0.348, 0.0384, 0.6179], ["Ti", 0.4525, 0.4553, 0.5271], ["O", 0.7853, 0.0609, 0.6465], ["O", 0.6542, 0.8813, 0.7481], ["O", 0.7028, 0.5892, 0.3825], ["Ti", 0.9032, 0.5561, 0.7857], ["O", 0.6493, 0.9174, 0.5311], ["O", 0.8637, 0.5946, 0.7182], ["O", 0.0955, 0.6845, 0.8082], ["Ti", 0.8903, 0.8257, 0.845], ["Ti", 0.2244, 0.6636, 0.749], ["H", 0.6014, 0.5567, 0.283], ["H", 0.0517, 0.0425, 0.2112], ["H", 0.4988, 0.0053, 0.3188], ["H", 0.7506, 0.8402, 0.2801], ["H", 0.3073, 0.9649, 0.9171], ["H", 0.332, 0.5191, 0.7775], ["H", 0.7458, 0.9142, 0.8932], ["H", 0.0746, 0.4045, 0.861]]}, "structure_after_r2scan": {"lattice_angstrom": [[10.97, 0.0, 0.0], [-5.485, 9.5, 0.0], [0.0, 0.0, 24.626]], "sites_fractional": [["W", 0.1919, 0.6426, 0.0569], ["S", 0.8582, 0.3091, 0.9929], ["S", 0.8589, 0.3096, 0.1205], ["W", 0.3591, 0.9758, 0.0573], ["S", 0.0255, 0.6427, 0.993], ["S", 0.0251, 0.6421, 0.1207], ["W", 0.1922, 0.1431, 0.0569], ["S", 0.8596, 0.8083, 0.9932], ["S", 0.8572, 0.8076, 0.1201], ["W", 0.3586, 0.4758, 0.0566], ["S", 0.0252, 0.1423, 0.9928], ["S", 0.0249, 0.1427, 0.12], ["W", 0.5252, 0.809, 0.0569], ["S", 0.1917, 0.4761, 0.9929], ["S", 0.1919, 0.4756, 0.1204], ["W", 0.5251, 0.3091, 0.0569], ["S", 0.1922, 0.9762, 0.9939], ["S", 0.1918, 0.976, 0.1208], ["W", 0.6916, 0.642, 0.0563], ["S", 0.3587, 0.3091, 0.9929], ["S", 0.3587, 0.3096, 0.1206], ["W", 0.8585, 0.975, 0.0565], ["S", 0.5251, 0.6428, 0.9928], ["S", 0.5254, 0.6421, 0.1204], ["W", 0.6921, 0.1426, 0.057], ["S", 0.3587, 0.8091, 0.9934], ["S", 0.3587, 0.8088, 0.1209], ["W", 0.8586, 0.4759, 0.0567], ["S", 0.5254, 0.1425, 0.9933], ["S", 0.5257, 0.1429, 0.1208], ["W", 0.0251, 0.8086, 0.0571], ["S", 0.6917, 0.4752, 0.9928], ["S", 0.6919, 0.476, 0.1204], ["W", 0.0251, 0.3094, 0.0566], ["S", 0.6916, 0.976, 0.9933], ["S", 0.6924, 0.9756, 0.1206], ["O", 0.771, 0.1902, 0.3893], ["Ti", 0.3031, 0.1943, 0.7634], ["O", 0.924, 0.9344, 0.7812], ["O", 0.4468, 0.628, 0.5162], ["Ti", 0.497, 0.5206, 0.3744], ["O", 0.69, 0.2377, 0.706], ["O", 0.348, 0.5714, 0.3966], ["O", 0.9285, 0.1304, 0.4862], ["O", 0.5116, 0.9362, 0.33], ["Ti", 0.5771, 0.7232, 0.6968], ["O", 0.755, 0.42, 0.4402], ["O", 0.5629, 0.7824, 0.6299], ["Ti", 0.5002, 0.9184, 0.7489], ["O", 0.9359, 0.6587, 0.4955], ["O", 0.7764, 0.9477, 0.4215], ["Ti", 0.9744, 0.5932, 0.6755], ["O", 0.4316, 0.258, 0.5268], ["O", 0.4781, 0.8532, 0.4386], ["Ti", 0.5263, 0.1549, 0.658], ["O", 0.1318, 0.6278, 0.5958], ["O", 0.5105, 0.4857, 0.303], ["O", 0.2703, 0.0424, 0.4807], ["O", 0.235, 0.5103, 0.7821], ["O", 0.1607, 0.144, 0.5775], ["Ti", 0.8075, 0.9174, 0.5031], ["O", 0.2584, 0.6905, 0.3345], ["Ti", 0.8486, 0.2307, 0.6846], ["O", 0.7725, 0.8753, 0.8847], ["Ti", 0.3579, 0.2354, 0.444], ["O", 0.405, 0.8594, 0.5754], ["O", 0.4683, 0.2393, 0.7145], ["O", 0.9082, 0.4109, 0.6456], ["O", 0.2292, 0.0112, 0.773], ["O", 0.8287, 0.6579, 0.8306], ["O", 0.617, 0.1743, 0.4952], ["O", 0.993, 0.9267, 0.4945], ["O", 0.5694, 0.3316, 0.6223], ["O", 0.5225, 0.535, 0.7064], ["O", 0.1533, 0.8054, 0.4154], ["O", 0.3953, 0.714, 0.72], ["O", 0.8222, 0.4019, 0.5506], ["Ti", 0.1143, 0.7198, 0.3502], ["O", 0.8024, 0.8185, 0.3053], ["Ti", 0.1031, 0.9455, 0.4394], ["O", 0.9924, 0.3342, 0.8368], ["O", 0.9643, 0.8623, 0.3808], ["Ti", 0.0859, 0.3037, 0.499], ["O", 0.3957, 0.4372, 0.6008], ["Ti", 0.9415, 0.7704, 0.5593], ["O", 0.241, 0.7102, 0.4923], ["O", 0.6439, 0.5029, 0.5345], ["Ti", 0.1649, 0.2194, 0.3436], ["O", 0.4772, 0.1995, 0.4066], ["O", 0.5785, 0.7275, 0.3603], ["O", 0.8248, 0.843, 0.5677], ["O", 0.0345, 0.5461, 0.39], ["Ti", 0.2484, 0.8264, 0.6164], ["Ti", 0.4325, 0.7821, 0.5075], ["O", 0.058, 0.3156, 0.5765], ["O", 0.1687, 0.242, 0.7864], ["O", 0.0774, 0.3186, 0.4142], ["Ti", 0.4463, 0.7811, 0.3715], ["O", 0.9708, 0.9559, 0.2284], ["O", 0.5108, 0.4508, 0.4499], ["Ti", 0.1712, 0.483, 0.3691], ["Ti", 0.8947, 0.1371, 0.4047], ["O", 0.275, 0.2652, 0.6861], ["Ti", 0.9992, 0.4493, 0.5772], ["O", 0.0698, 0.9011, 0.869], ["Ti", 0.852, 0.965, 0.7214], ["O", 0.065, 0.7942, 0.2953], ["Ti", 0.2728, 0.0848, 0.5572], ["O", 0.1702, 0.7513, 0.6867], ["O", 0.9133, 0.6639, 0.617], ["O", 0.0614, 0.3202, 0.6862], ["O", 0.1817, 0.0969, 0.3008], ["O", 0.4481, 0.2661, 0.8106], ["O", 0.1414, 0.8722, 0.5695], ["O", 0.3399, 0.9573, 0.8824], ["O", 0.1637, 0.122, 0.4129], ["O", 0.2649, 0.3381, 0.4933], ["Ti", 0.7696, 0.7915, 0.3853], ["O", 0.0437, 0.4522, 0.4967], ["Ti", 0.2056, 0.8889, 0.8301], ["O", 0.7603, 0.3844, 0.8052], ["Ti", 0.0696, 0.6219, 0.4649], ["Ti", 0.6374, 0.3005, 0.5515], ["O", 0.4874, 0.9689, 0.6772], ["O", 0.5621, 0.0785, 0.7904], ["O", 0.3425, 0.3337, 0.3778], ["Ti", 0.0637, 0.3177, 0.7721], ["O", 0.7395, 0.7408, 0.4665], ["Ti", 0.652, 0.2335, 0.4279], ["O", 0.6211, 0.1455, 0.5966], ["Ti", 0.6083, 0.9532, 0.6046], ["Ti", 0.7144, 0.5537, 0.4642], ["O", 0.8779, 0.1612, 0.7483], ["Ti", 0.5961, 0.2523, 0.777], ["Ti", 0.0106, 0.9305, 0.2977], ["O", 0.0079, 0.0558, 0.674], ["O", 0.9666, 0.0998, 0.343], ["O", 0.3364, 0.8326, 0.7903], ["O", 0.166, 0.381, 0.3132], ["Ti", 0.4577, 0.3883, 0.6615], ["Ti", 0.1182, 0.218, 0.6432], ["O", 0.7671, 0.795, 0.6897], ["O", 0.0258, 0.5122, 0.7394], ["O", 0.3405, 0.0458, 0.6217], ["Ti", 0.4476, 0.4617, 0.5295], ["O", 0.7752, 0.0637, 0.648], ["O", 0.6484, 0.8841, 0.7479], ["O", 0.7002, 0.5954, 0.3856], ["Ti", 0.8979, 0.5649, 0.7909], ["O", 0.6445, 0.923, 0.5328], ["O", 0.8572, 0.6031, 0.7233], ["O", 0.093, 0.6928, 0.8102], ["Ti", 0.8928, 0.8416, 0.8447], ["Ti", 0.2181, 0.666, 0.7523], ["H", 0.5959, 0.5531, 0.2848], ["H", 0.0412, 0.0359, 0.2084], ["H", 0.5023, 0.9772, 0.2969], ["H", 0.7439, 0.8356, 0.2809], ["H", 0.3207, 0.0018, 0.9126], ["H", 0.3265, 0.519, 0.7787], ["H", 0.7517, 0.9499, 0.8791], ["H", 0.0513, 0.3635, 0.8687]]}, "definitions": "The barrier for holes is the channel's valence edge less the insulator's, and that for electrons is the insulator's conduction edge less the channel's. By our own rule, the glass's valence edge passes over one filled level for every 20 anions, which in oxides usually puts it 0.2 to 0.7 eV under the highest, and with nitrogen can put it further. Its conduction edge passes over up to as many empty levels that are spread over fewer than ten atoms.", "run_times": ["r²SCAN and HSE06 on the channel in our DFT code, 2 runs (3 to 12 atoms): 22 to 28 s each on 16 vCPUs (AMD EPYC, Intel Xeon).", "melt, quench and vibrations of the glass with PET-MAD, 6 runs (105 atoms): 1,273 to 3,228 s each on 4 vCPUs (AMD EPYC, Intel Xeon).", "r²SCAN relaxation of the glass in our DFT code, 6 runs (105 atoms): 143 to 1,404 s each on 16 vCPUs (AMD EPYC, Intel Xeon).", "levels of the glass in our DFT code, once with HSE06 and twice with dielectric-dependent PBE0, 6 runs (105 atoms): 282 to 732 s each on 16 vCPUs (AMD EPYC).", "melt and quench of the film with PET-MAD, 16 runs (126 atoms): 887 to 2,590 s each on 4 vCPUs (AMD EPYC, Intel Xeon).", "relaxation of the sheet on the film with PET-MAD and D3, 16 runs (162 atoms): 383 to 640 s each on 4 vCPUs (AMD EPYC).", "r²SCAN+rVV10 relaxation of the stack in our DFT code, 16 runs (162 atoms): 61 to 363 s each on 16 vCPUs (AMD EPYC, Intel Xeon)."]}